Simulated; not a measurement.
{"property": "binding energies and charge levels of a defect pair", "host": "diamond", "formula": "C", "space_group": "Fd-3m", "defect": "Si on a site of C next to Sn on a site of C", "symbol": "Si_C–Sn_C", "method": "The defects' values and the gaps are calculated by DFT, and not measured. The main ones are the hybrid HSE06's, with r²SCAN's beside them where those were obtained. The program is the DFT code, a plane-wave PAW code, at 420 eV, with one mean-value k-point in each supercell. In every functional the cell is held at r²SCAN's lattice, and the host's sites and the distances between them are r²SCAN's. At each charge r²SCAN relaxed many starts in the small cell (sites, bonds made or broken, spins and random moves), and the best of those in the main cell. HSE06 then relaxed the best few at the charges that might be stable, with further starts where a carrier might settle on one atom. In the main cell the lowest states' energies add r²SCAN's change from that k-point to a 2×2×2 mesh. Charged cells have Kumagai and Oba's correction (Phys. Rev. B 89, 195205), by our own code, with the static permittivity. Band edges are the perfect crystal's in the same functional, a hybrid's from a coarse mesh plus r²SCAN's change to a fine one, and they aren't shifted to the measured gap. As a check of the size, r²SCAN's lowest structures were relaxed again in the large cell. There is no spin–orbit coupling, dispersion term or vibrational energy. Each run's spin is collinear and fixed. Open shells with no net spin were tried only on dangling bonds in a covalent crystal, or where some moments had turned over by themselves. Holes on separate anions were mostly tried only with parallel spins, so their net spin is undecided.", "known_error": "Against 60 measured levels of pairs, most of them in Si and none a deep one in an oxide, this method's HSE06 missed by 0.09 eV on average and by at most 0.42, so close levels or spins may be in the wrong order, and 14 of the 60 came out metastable or at or beyond a band's edge. Against 18 measured binding energies HSE06 missed by 0.21 eV on average and by at most 0.74, nearly always binding too strongly. Other functionals' values weren't checked against measurements. Levels in wide-gap oxides and nitrides are probably less sure, since they move with the share of exact exchange. The large cell moved about 95% of r²SCAN's levels and bindings by 0.09 eV or less, though it tends to move a layered host's further. Searching 61 defects again, with three times the random moves, found a lower state in HSE06 for 5 of them, by 0.2 to 0.5 eV, and at 7 of 183 stable charges.", "definitions": "The two parts are nearest neighbours of their kinds of site, and an interstitial lies beside its partner or on an atom beside it. A binding energy is the separate parts' energy less the pair's, so it's positive where they attract. At a fixed charge the parts share it in the cheapest way that their counted states allow, which may leave a hole (h⁺) or an electron (e⁻) to the crystal. At a given Fermi level each has its own stable charge, and electrons come and go at that level. A neutral defect is the lowest of its neutral state and its charged ones with their carriers given to the crystal, at the band's edge or self-trapped. Each charge has the lowest sites, shape and spin that were found for it, so a level may join states on unlike sites. Levels are thermodynamic. Stable charges, structures and unlabelled values are HSE06's. A level at or just beyond an edge is of a localised state, and may lie inside the real gap, above all where HSE06's is too narrow. Another functional's values are for the same charges, from its own valence band, and may lie outside its own gap. They're left out where no such state was obtained in it, or its lowest isn't counted. A state isn't counted if a carrier has over 30% of its weight spread on the far half of the atoms, so shallow, hydrogen-like levels are missing, and such a donor or acceptor shows as charged across the gap. Nor is one in which the host breaks down at an extreme charge, by joining its anions with more holes than the parts bring or by further atoms leaving their sites, though most that have a milder charge's shape do count, as do most pairs with v_O at +2. Such states weren't searched in full. A state's energy is its cell's less the perfect cell's, with its electrons exchanged at the valence band's top and no reservoir for its atoms. Its nearest atoms are in Å from its middle. An atom's moment is the spin in its share of the cell, which can be a neighbour's dangling bond's. A small v is a vacancy.", "notes_with_values_in_HSE06_unless_they_name_another_method": ["Some of these results are doubtful; see the notes after them."], "band_gap_eV": {"HSE06": 5.3, "r2SCAN": 4.36}, "binding_energies": {"at_fixed_charge": [{"reaction": "Si_C(0) + Sn_C(0) + 2 h⁺ → Si_C–Sn_C(+2)", "binding_eV": {"HSE06": -0.87}}, {"reaction": "Si_C(0) + Sn_C(0) + h⁺ → Si_C–Sn_C(+1)", "binding_eV": {"HSE06": -2.05}}, {"reaction": "Si_C(0) + Sn_C(0) → Si_C–Sn_C(0)", "binding_eV": {"HSE06": -3.44, "r2SCAN": -3.5, "r2SCAN_in_the_large_cell": -3.42}}, {"reaction": "Si_C(0) + Sn_C(0) + 2 e⁻ → Si_C–Sn_C(-2)", "binding_eV": {"HSE06": -1.96}}], "by_fermi_level_in_HSE06": [{"fermi_level": "the valence band's top", "reaction": "Si_C(0) + Sn_C(0) → Si_C–Sn_C(+2) + 2 e⁻", "binding_eV": {"HSE06": -0.87}}, {"fermi_level": "mid-gap", "reaction": "Si_C(0) + Sn_C(0) → Si_C–Sn_C(0)", "binding_eV": {"HSE06": -3.44}}, {"fermi_level": "the conduction band's bottom", "reaction": "Si_C(0) + Sn_C(0) + 2 e⁻ → Si_C–Sn_C(-2)", "binding_eV": {"HSE06": -1.96}}], "between_neutral_defects_in_HSE06": {"binding_eV": {"HSE06": -3.44}, "with_their_carriers_in_the_crystal": []}, "further_apart_in_r2SCAN": {"charge": 0, "about": "Some pairings beyond nearest neighbours, on the nearest pair's kinds of site, each relaxed once at its spin, with no search. A negative energy means that it's bound more strongly.", "pairings": [{"sites_apart_Å": 2.52, "energy_above_the_nearest_pair_eV": {"r2SCAN": -3.76}}, {"sites_apart_Å": 2.95, "energy_above_the_nearest_pair_eV": {"r2SCAN": -3.82}}, {"sites_apart_Å": 3.56, "energy_above_the_nearest_pair_eV": {"r2SCAN": -3.52}}]}}, "stable_charges_in_HSE06": [2, 1, 0, -2], "charge_transition_levels": [{"transition": "(+2/+1)", "above_valence_band_eV": {"HSE06": 1.18, "r2SCAN": 0.8, "r2SCAN_in_the_large_cell": 0.77}, "below_conduction_band_in_HSE06_eV": 4.12}, {"transition": "(+1/0)", "above_valence_band_eV": {"HSE06": 1.39, "r2SCAN": 1.02, "r2SCAN_in_the_large_cell": 1.0}, "below_conduction_band_in_HSE06_eV": 3.91}, {"transition": "(0/-2)", "above_valence_band_eV": {"HSE06": 4.56, "r2SCAN": 3.89, "r2SCAN_in_the_large_cell": 3.86}, "below_conduction_band_in_HSE06_eV": 0.74}], "levels_of_metastable_charges_between": [{"transition": "(0/-1)", "above_valence_band_eV": {"HSE06": 4.85, "r2SCAN": 3.98}, "below_conduction_band_in_HSE06_eV": 0.45}, {"transition": "(-1/-2)", "above_valence_band_eV": {"HSE06": 4.27, "r2SCAN": 3.8}, "below_conduction_band_in_HSE06_eV": 1.03}], "parts_alone": {"Si_C": {"stable_charges_in_HSE06": [0], "charge_transition_levels": []}, "Sn_C": {"stable_charges_in_HSE06": [0], "charge_transition_levels": []}}, "states": [{"method": "HSE06, with r²SCAN's change to the finer mesh in its energy", "charge": 3, "stable_for_fermi_levels_eV": null, "net_spin_μB": 1, "structure": "One Sn lies on a 4-fold site of C, with 6 C at 1.92 to 2.44 Å and 1 Si at 2.31 Å. One Si lies between the sites, with 9 C at 1.74 to 2.17 Å and 1 Sn at 2.31 Å. A 4-fold site of C is empty, 1.28 Å from the Sn and 1.03 Å from the Si. Those two atoms are 2.31 Å apart. Its largest moments, in μB, are 0.15 on C and 0.15 on C.", "energy_eV": {"HSE06": -6143.136}, "of_which_Kumagai_Oba_correction_eV": 3.453}, {"method": "HSE06, with r²SCAN's change to the finer mesh in its energy", "charge": 2, "stable_for_fermi_levels_eV": [0.0, 1.18], "net_spin_μB": 0, "structure": "One Sn lies on a 4-fold site of C, with 6 C at 1.91 to 2.47 Å and 1 Si at 2.32 Å. One Si lies 0.98 Å from a 4-fold site of C, with 9 C at 1.74 to 2.20 Å and 1 Sn at 2.32 Å. Those two atoms are 2.32 Å apart.", "energy_eV": {"HSE06": -6144.294}, "of_which_Kumagai_Oba_correction_eV": 1.841, "nearest_atoms": ["Sn 0.67 0.67 -0.67", "Si -0.67 -0.67 0.67", "C -1.07 0.97 1.07", "C -1.06 -1.06 -0.98", "C 0.97 -1.06 1.06", "C -1.95 -1.95 0.06", "C -0.06 -1.95 1.95", "C -1.95 -0.05 1.95", "C 1.83 -0.31 -1.83", "C -0.32 1.83 -1.83", "C 1.83 1.83 0.32"]}, {"method": "HSE06, with r²SCAN's change to the finer mesh in its energy", "charge": 1, "stable_for_fermi_levels_eV": [1.18, 1.39], "net_spin_μB": 1, "structure": "One Sn lies on a 4-fold site of C, with 6 C at 1.88 to 2.55 Å and 1 Si at 2.18 Å. One Si lies 0.58 Å from a 4-fold site of C, with 6 C at 1.70 to 2.17 Å and 1 Sn at 2.18 Å. Those two atoms are 2.18 Å apart. Its largest moments, in μB, are 0.24 on Si and 0.23 on Sn.", "energy_eV": {"HSE06": -6143.111}, "of_which_Kumagai_Oba_correction_eV": 0.6, "nearest_atoms": ["Sn 0.63 0.63 -0.63", "Si -0.63 -0.63 0.63", "C -1.31 0.77 1.31", "C -1.31 -1.31 -0.77", "C 0.77 -1.31 1.31", "C -0.52 1.68 -1.68", "C 1.68 1.68 0.52", "C 1.68 -0.52 -1.68"], "next_state_found": {"method": "HSE06, with r²SCAN's change to the finer mesh in its energy", "higher_by_eV": {"HSE06": 0.17}, "net_spin_μB": 1, "structure": "One Si lies 0.98 Å from a 4-fold site of C, with 8 C at 1.69 to 2.22 Å and 1 Sn at 2.33 Å. One Sn lies on a 4-fold site of C, with 6 C at 1.92 to 2.52 Å and 1 Si at 2.33 Å. Those two atoms are 2.33 Å apart. Of the host's other atoms, these have drawn apart: C–C from 1.54 to 2.25 Å. Its largest moments, in μB, are 0.41 on C and 0.27 on C."}}, {"method": "HSE06, with r²SCAN's change to the finer mesh in its energy", "charge": 0, "stable_for_fermi_levels_eV": [1.39, 4.56], "net_spin_μB": 0, "structure": "One Si lies 0.42 Å from a 4-fold site of C, with 3 C at 1.70 Å and 1 Sn at 2.09 Å. One Sn lies on a 4-fold site of C, with 6 C at 1.88 to 2.51 Å and 1 Si at 2.09 Å. Those two atoms are 2.09 Å apart.", "energy_eV": {"HSE06": -6141.716}, "of_which_Kumagai_Oba_correction_eV": 0, "nearest_atoms": ["Si 0.60 -0.60 0.60", "Sn -0.60 0.60 -0.60", "C -0.66 -1.41 1.41", "C 1.41 0.66 1.41", "C 1.41 -1.41 -0.66", "C -1.63 -0.58 -1.63", "C 0.58 1.63 -1.63", "C -1.63 1.63 0.58"], "next_state_found": {"method": "HSE06", "higher_by_eV": {"HSE06": 0.38}, "net_spin_μB": 0, "structure": "One Si lies between the sites, with 8 C at 1.65 to 2.23 Å and 1 Sn at 2.35 Å. One Sn lies on a 4-fold site of C, with 6 C at 1.92 to 2.55 Å and 1 Si at 2.35 Å. A 4-fold site of C is empty, 1.00 Å from the Si and 1.39 Å from the Sn. Those two atoms are 2.35 Å apart. Of the host's other atoms, these have drawn apart: C–C from 1.54 to 2.42 Å."}}, {"method": "HSE06, with r²SCAN's change to the finer mesh in its energy", "charge": -1, "stable_for_fermi_levels_eV": null, "net_spin_μB": 1, "structure": "One Si lies between the sites, with 7 C at 1.71 to 2.17 Å and 1 Sn at 2.37 Å. One Sn lies on a 4-fold site of C, with 6 C at 1.93 to 2.54 Å and 1 Si at 2.37 Å. A 4-fold site of C is empty, 1.05 Å from the Si and 1.36 Å from the Sn. Those two atoms are 2.37 Å apart. Of the host's other atoms, these have drawn apart: C–C from 1.54 to 2.37 Å and C–C from 1.54 to 2.20 Å. Its largest moments, in μB, are 0.39 on C and 0.25 on C.", "energy_eV": {"HSE06": -6136.862}, "of_which_Kumagai_Oba_correction_eV": 0.004}, {"method": "HSE06, with r²SCAN's change to the finer mesh in its energy", "charge": -2, "stable_for_fermi_levels_eV": [4.56, 5.3], "net_spin_μB": 0, "structure": "One Si lies between the sites, with 7 C at 1.74 to 2.20 Å and 1 Sn at 2.38 Å. One Sn lies on a 4-fold site of C, with 6 C at 1.93 to 2.53 Å and 1 Si at 2.38 Å. A 4-fold site of C is empty, 1.08 Å from the Si and 1.34 Å from the Sn. Those two atoms are 2.38 Å apart. Of the host's other atoms, these have drawn apart: C–C from 1.54 to 2.36 Å and C–C from 1.54 to 2.37 Å.", "energy_eV": {"HSE06": -6132.588}, "of_which_Kumagai_Oba_correction_eV": 0.608, "nearest_atoms": ["Si 0.81 -0.57 0.57", "Sn -0.77 0.69 -0.69", "C 0.63 1.15 0.76", "C 0.63 -0.76 -1.15", "C -0.93 -1.10 1.10", "C 1.89 -2.06 0.38", "C 1.89 -0.38 2.06", "C 0.14 1.89 -1.89", "C -2.01 -0.29 -1.84", "C -2.01 1.84 0.29", "C 2.77 -1.16 1.16"]}], "search": {"charges_tried": [-4, -3, -2, -1, 0, 1, 2, 3, 4], "r2SCAN_relaxations_in_the_small_cell": 496, "r2SCAN_relaxations_in_the_main_cell": 32, "HSE06_relaxations": 11}, "host_crystal": {"lattice": "relaxed in r²SCAN", "primitive_cell_Å": ["0.0000 1.7800 -1.7800", "-1.7800 -1.7800 0.0000", "0.0000 1.7800 1.7800"], "atoms_Å": ["C -1.3350 0.4450 -1.3350", "C -0.4450 1.3350 1.3350"], "static_permittivity_in_r2SCAN_xx_yy_zz": [5.8, 5.8, 5.8], "supercells": {"small": {"atoms": 96, "nearest_image_Å": 8.7}, "main": {"atoms": 216, "nearest_image_Å": 10.7, "matrix": [[-3, 0, 3], [-3, 0, -3], [-3, -6, -3]], "k_point": [0.23, -0.23, -0.25]}, "large": {"atoms": 512, "nearest_image_Å": 14.2}}}, "notes_on_the_results": {"notes_with_values_in_HSE06_unless_they_name_another_method": ["Si_C–Sn_C(-2) moves, in r²SCAN, by -0.24 eV in the large cell, so its energy isn't converged with the size."]}, "run_times": ["search of many r²SCAN relaxations, four at a time, in the small cell, 11 runs (96 atoms): 287 to 924 s each on 16 vCPUs (AMD EPYC).", "r²SCAN relaxation, in the main cell, 36 runs: 29 to 127 s each on 8 vCPUs (AMD EPYC, Intel Xeon).", "HSE06 band edges, in the primitive cell (2 atoms): 8 s on 32 vCPUs (AMD EPYC).", "r²SCAN band edges, in the primitive cell, 2 runs (2 atoms): 6 to 27 s each on 32 vCPUs (AMD EPYC).", "HSE06 relaxation, in the main cell, 12 runs: 4 to 14 s each on one H100.", "r²SCAN single point, in the main cell on 2×2×2 k-points, 22 runs: 36 to 113 s each on 16 vCPUs (AMD EPYC).", "r²SCAN single point, in the main cell, 7 runs: 22 to 53 s each on 8 vCPUs (AMD EPYC).", "r²SCAN relaxation, in the large cell: 44 s on 32 vCPUs (AMD EPYC).", "r²SCAN relaxation, in the large cell, 4 runs: 5 to 8 s each on one H100."]}